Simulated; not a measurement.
{"formula": "Ca2BiGaO6", "space_group": "P2_1/c", "property": "point defect", "of": {"defect": "Mg on Ga's site"}, "method": {"name": "r²SCAN supercell at one k-point, searched from several starting structures in PBEsol, relaxed in VASP, given its energies by single points in our DFT code, corrected for its size, and set against HSE06's band edges", "program": "VASP 6.6.1 for the supercells' structures, with our DFT code for their energies, our DFT code for the band edges and the permittivity, and pydefect 0.10.1 for the correction", "known_error": "Twenty-four acceptors' levels were 0.26 eV from measured ones on average, and mostly too deep; formation energies were 0.5 eV off for Schottky and Frenkel pairs, nearly all in halides, and a like calculation of neutral oxygen vacancies was 0.8 eV off. All those tests but the oxygen vacancies' had VASP's energies for the supercells, and not our DFT code's. The cells weren't relaxed again in our DFT code, which would usually change the energies only slightly."}, "notes": ["Charges from +3 to −1 were calculated, in a supercell of 80 atoms whose images lie 11.0 Å apart. There, at one mean-value k-point, away from Γ, VASP relaxed 17 defect structures with PBEsol, and then, with r²SCAN, the best at each charge that the defect held. A relaxation stops, often at its first step in the second functional, once it is predicted to gain under 4 meV more in the first or 8 meV in the second, and that gain is counted. One that runs out of steps may have up to 50 meV left. The size correction (after Kumagai and Oba) uses a static permittivity of 17 to 24 by axis.", "This Mg has no valence electron left to give once the defect's charge is −1, so at +1 the further holes are on the host's atoms. Only the nearest neighbours are listed, so longer bonds may be left out. In such a compound of Bi, HSE06's gap may be too wide as well as too narrow, and the levels' depths err with it. The edges' error also passes into the formation energies of charged states, and of those with a shallow or localised carrier.", "The remaining notes are on the crystal's structure and ground state.", "The gap in r²SCAN is typically 20 to 30% too narrow, by our tests."], "caution": "Some of these results are doubtful; see the notes after them.", "values": {"host_band_gap_eV": 2.75, "stable_charges": [-1], "further_charges_may_be_stable": true, "transition_levels": [], "formation_energy_with_fermi_level_at_valence_band_top_eV": {"-1": 2.53}, "formation_energy_with_fermi_level_in_mid_gap_eV": 1.16, "growth_for_these_energies": {"chemical_potentials_from_elements_at_0_K_eV": {"Mg": -6.01, "Ga": -4.91}, "in_equilibrium_with": ["the phases into which the crystal would decompose, in its place", "solid Ca₄Bi₂O₉ (structure by analogy)", "solid Ca₂Bi₂O₇ (structure by analogy)", "solid CaGa₂O₄ from the Materials Project", "solid Bi₂Ga₄O₉ from the Materials Project", "solid MgGa₂O₄ from OQMD"]}}, "structure": {"cell": {"a": 5.487, "b": 5.65, "c": 9.539, "beta": 124.71}, "sites": [["Ca", "4e", 0.2663, 0.0554, 0.7512], ["Bi", "2a", 0, 0, 0], ["Ga", "2d", 0.5, 0, 0.5], ["O", "4e", 0.1553, 0.0369, 0.2575], ["O", "4e", 0.2585, 0.6955, 0.0529], ["O", "4e", 0.3626, 0.2083, 0.0536]], "relaxed_in": "r²SCAN", "starting_structure": "a calculated one from the Alexandria database"}, "ground_state": {"method": "r²SCAN", "program": "our DFT code", "energy_above_hull_meV_per_atom": 8, "magnetic_order": "none"}, "notes_on_the_results": {"notes": ["Aligned by the mean electrostatic potential, HSE06's valence-band top lies 0.78 eV below r²SCAN's, and its conduction-band bottom 0.08 eV above r²SCAN's, whose gap is 1.89 eV with the supercell's settings. These values leave out spin–orbit coupling, which widens the ground state's gap by 0.02 eV. Unless it is said below, a deep level stays put while those edges move, so its depth changes by that edge's shift.", "The formation energies and levels are from single points in our DFT code with r²SCAN, at the same k-point, on the structures that VASP relaxed: the perfect cell's and the defect's at charges of +3, +2, +1, 0 and −1, and also as the trapped hole distorts it. The elements' energies are our DFT code's too, as the chemical potentials are. The structures, the spins, the orbitals that decide which states count and the relaxation that follows a capture are VASP's. So are r²SCAN's own gap and band edges above.", "At a charge of −1, it has 6 O at 2.04 Å, where Ga had 6 O at 2.00 Å. At a charge of +1, it has 6 O at 1.94 to 2.08 Å, where Ga had 6 O at 2.00 Å, and one O atom has moved 0.9 Å off its site, and two O have formed a bond of 1.52 Å. At a charge of +2, with one unpaired electron and 67% of the atoms' spin on two O, it has 6 O at 1.90 to 2.14 Å, where Ga had 6 O at 2.00 Å, and lies 0.4 Å off the site, and one O atom has moved 1.1 Å off its site, and two O have formed a bond of 1.40 Å.", "By these energies the crystal can't form from O₂ at 1000 K and 1 bar (−1.10 eV for O), so, of the growths that its competing phases allow, the one that needs the least of that gas is taken, whether or not it is the best. These energies put the crystal 8 meV per atom above its competing phases of other formulas, which is within the functional's error, so it is taken as level with them, which narrows the chemical potentials' range or fixes them.", "The following capture's numbers are only for information, and aren't settled, since the energy of one of its two charges isn't. At a charge of 0 the defect can capture an electron from the conduction-band bottom, which frees 1.97 eV. The atoms then move, by 2.4 amu^½ Å in mass-weighted distance, and give 0.86 eV to phonons, so the emission peaks at 1.11 eV. Of that relaxation, 0.29 eV is the correction for the cell's size, mostly for the ions' polarisation beyond it. The motion and its forces are only those within the cell. By the forces that set off that motion, the phonons' mean energy is 49 meV, and so the Huang–Rhys factor is 18. That makes the band 0.49 eV wide at half its height in the cold, and 0.56 eV at 300 K. The two states' parabolas cross 0.36 eV up, which is the classical barrier to capture without light. Any error in HSE06's gap passes into these energies. This capture is at the level (0/−1), 0.77 eV above the valence-band top and 1.97 eV below the conduction-band bottom. That isn't among the levels above, since the state at a charge of 0 misses being stable by 0.08 eV where it comes nearest. In that state the hole traps itself. 68% of its orbital is on one O, with 8% on another O nearby. The first O's bond to Mg, of 2.04 Å, lengthens by 0.07 Å, its bond to Bi, of 2.06 Å, lengthens by 0.11 Å, and its 3 bonds to Ca, of 2.32 to 2.77 Å, lengthen by between 0.05 and 0.17 Å.", "At a charge of +1, but for the move of the valence-band top to HSE06's, holes are bound hardly more deeply than in the perfect crystal, if at all, and may lie on the host. So that charge isn't counted. Whether a charge more positive than −1 is stable isn't known, since that turns on an energy that this method can't give.", "These numbers aren't settled, and are only for information. With the Fermi level at the valence-band top, the formation energy came out at 0.01 eV at a charge of +2, 0.84 eV at +1 and 1.76 eV at 0. Counted from the valence-band top, the runs put the level (+2/+1) at 0.83 eV and the level (+1/−1) at 0.85 eV.", "With the Fermi level less than 0.21 eV below the conduction-band bottom its energy is below zero, so it would form until it had pushed the Fermi level back."]}, "run_times": {"this_property": ["Our DFT code, r²SCAN single point (20 atoms, 36 k-points): 17 s on 4 vCPUs (Intel Xeon).", "Our DFT code, HSE06 single point with band energies (20 atoms, 40 k-points, bands at 3 k-points): 2.1 min on 16 vCPUs (Intel Xeon).", "Our DFT code, r²SCAN single point with band energies (20 atoms, 72 k-points, bands at 4 k-points): 31 s on 4 vCPUs (Intel Xeon).", "Our DFT code, r²SCAN DFPT Γ-point phonons, permittivity and Born charges with their ground state (20 atoms, 75 k-points, further k-points of its own for the field's response): 2.8 min on 16 vCPUs (Intel Xeon).", "pydefect, finite-size charge corrections, 23 runs: 2 to 4 s each on 4 vCPUs, summing to 59 s.", "Our DFT code, r²SCAN single point, 7 runs (80 atoms, 1 k-point): from 25 s (charged cell) to 54 s (spin-polarised, charged cell) on 4 vCPUs (Intel Xeon), summing to 4.0 min.", "Our DFT code, r²SCAN single point with band energies (20 atoms, 72 k-points, bands at 14 k-points): 22 s on 4 vCPUs (Intel Xeon).", "Its runs, timed or not, include those on the perfect crystal, and any on an element, but not those behind its hull of competing phases."]}}